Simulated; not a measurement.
{"formula": "TlVCl6", "space_group": "R-3", "property": "refractive index and optical absorption", "method": {"name": "r²SCAN+rVV10 by independent particles, moved to HSE06's gap, without excitons, local fields, phonons or spin–orbit coupling", "program": "dft", "known_error": "In our tests on 54 crystals with direct gaps over 1.2 eV, it missed the refractive index measured below the gap by 3% on average, while Abbe numbers were about a quarter too high, and absorption near the edge was often only half the measured."}, "notes": ["If p, d or f levels of Tl form a band edge, spin–orbit coupling mixes them, which can brighten a weak or forbidden transition, though not one that parity forbids.", "The onsets share the error of HSE06's gap. We have no test on such crystals, and in our tests on other compounds of early transition metals HSE06 was usually wider than the measured gap, mostly an edge of absorption, by 0.4 to 1.0 eV.", "In our tests on five halides of Tl or Pb, HSE06's gap with the coupling was 0.4 to 1.0 eV narrower than the measured one.", "Coordinates of k are in the reciprocal axes of the conventional cell."], "caution": "The crystal's structure or ground state is in some doubt; see the notes after the results.", "structure": {"cell": {"a": 9.052, "c": 8.116}, "sites": [["Tl", "3a", 0, 0, 0], ["V", "3b", 0, 0, 0.5], ["Cl", "18f", 0.0529, 0.2242, 0.6623]], "relaxed_in": "r²SCAN+rVV10", "starting_structure": "a calculated one from the Alexandria database"}, "values": {"refractive_index_at_long_wavelengths": 2.67, "electronic_permittivity": 7.14, "refractive_index_at_589_nm": 3.21, "refractive_index_at_589_nm_by_polarisation": {"across c": 3.08, "along c": 3.46}, "birefringence_at_long_wavelengths": 0.221, "birefringence_at_589_nm": 0.38, "abbe_number": null, "onset_of_direct_absorption_at_1_per_μm_eV": 1.77, "onset_above_band_gap_eV": 0.14, "onset_of_direct_absorption_at_10_per_μm_eV": 1.79, "direct_absorption_at_589_nm_per_μm": 37, "efficiency_of_an_ideal_solar_cell_0.5_μm_thick_by_direct_absorption_percent": 25.0}, "ground_state": {"method": "r²SCAN+rVV10", "program": "dft", "energy_above_hull_meV_per_atom": 45, "magnetic_order": "none"}, "notes_on_the_results": {"notes": ["Every transition is moved up by 0.68 eV, which makes the least direct gap 1.77 eV, as in HSE06. The band gap in HSE06 is 1.63 eV, and without phonons nothing is absorbed between the two.", "The transition across r²SCAN+rVV10's least direct gap, at a point near k = (0.35, −0.2, 0.47), is weak: its Kane energy 2|p|²/m is 0.08 eV, as a mean over polarisations (0.05 across c and 0.13 along c). No transition at that point up to 3.0 eV higher has a mean Kane energy of 1 eV. But absorption is strong just above that gap, so the transition across the least direct gap doesn't describe the edge.", "Up to 9 eV, the mean ε₂, smoothed by 0.1 eV, has peaks of 11 at 2.1 eV, 8.3 at 2.8 eV, 4.2 at 4.9 eV and 6.2 at 6.9 eV.", "Light of 589 nm lies above the direct gap, so the index there is the real part of a complex one, which we haven't tested and which can change fast with the wavelength. The mean index doesn't rise from 656 nm to 486, where it is 4.11 and 2.32, so it has no Abbe number.", "Sunlight (AM1.5G) offers 24.7 mA/cm² above the band gap of 1.63 eV, of which a film 500 nm thick on a mirror, with no reflection at its front, absorbs 20.5 by direct transitions. With only the radiative loss of a perfect absorber with that gap, a film's efficiency would be 25.0%.", "The remaining notes are on the crystal's structure and ground state.", "The crystal's relaxation moved far from the starting structure.", "The crystal's relaxation began in space group P-1 with 8 atoms in the primitive cell, and ended within 0.03 Å of the higher symmetry of space group R-3.", "The crystal's strongest bonds, judged by their lengths, formed chains before its relaxation, and now form a three-dimensional network.", "At its size, the gap in r²SCAN+rVV10 is typically 20 to 40% too narrow, by our tests, and can be under half the real one."]}, "run_times": {"this_property": ["HSE06 single point with band energies (8 atoms, 100 k-points, bands at 12 k-points): 58 s on 16 vCPUs (Intel Xeon).", "r²SCAN+rVV10 single point with independent-particle optics (8 atoms, 200 k-points, 100-point k-mesh for the optics, 75 bands, k·p interpolation between the k-points): 17 s on 16 vCPUs (Intel Xeon).", "r²SCAN+rVV10 single point with independent-particle optics (8 atoms, 200 k-points, 1 k-point for the optics, 18 empty bands): 19 s on 16 vCPUs (Intel Xeon).", "Together these used 25 vCPU-minutes."]}}